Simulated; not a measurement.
{"material": "amorphous Si₆₈P₂₆Y₆ oxide", "family": "silicate glasses and oxynitrides", "design": {"base": "Si", "second": "P", "second_percent": 26, "third": "Y", "third_percent": 6, "fourth": null, "fourth_percent": 0, "nitrogen": 0}, "nominal_atomic_percent": {"O": 67.74, "P": 8.39, "Si": 21.94, "Y": 1.94}, "method": "One cell of this glass, which learned potentials quenched from the melt and DFT then relaxed. One cell's values scatter about the glass's. Springs kept the hot anions from pairing. So fast a quench leaves more disorder than a real glass has, and the composition may really crystallise or unmix. VASP then calculated the cells in r²SCAN+rVV10 at one k-point, without spin. A cell counts as relaxed if no force is over 0.15 eV/Å. A learned potential proposes how the ions follow a strain or a field, and directions in which it slides are pinned. That can leave one cell's modulus a fifth too high. The moduli are Voigt's averages, an upper bound. Neighbours are counted within 1.32 times the cation's usual distance to its three nearest anions, and their means are over the cations. The mean bond length averages each kind of bond's median. The formation energy is from the elements' crystals and molecules, whose runs had their own cutoff and k-meshes, with no correction. The electrons' responses are plain r²SCAN's. The spectrum is of independent electrons on a finer mesh, with the empty bands raised by HSE06's shift. Tauc's line is fitted where α is 30,000 to 200,000 per cm, and no gap is given where it ends well below the cells' lowest transitions. The index is at 633 nm, from ε∞ in a finite field, with that spectrum's dispersion.", "check_against_measurements": {"summary": "Against measurements on dense films and bulk glasses of oxides and oxynitrides, this method's mean error, and its root-mean-square error in a change, were: density 1% low and 5% (45 cases); Young's modulus 18% low and 21% (29 cases); index 1% high and 3% (34 cases); dielectric constant κ 3% low and 37% (76 cases); Tauc gap 13% low and 23% (31 cases, and 1 with no value). Over amorphous materials of all sorts, they were 1% high and 2% for 50 bond lengths, and 1% high and 13% for 53 coordination numbers. No formation energy or thermal conductivity was compared.", "properties": {"density": {"bar": "met", "least_change_taken_as_resolved": "12%"}, "Young's modulus": {"bar": "missed, with an error in a change of 21% (23% among films), against a bar of 11% and 64% for predicting no change", "least_change_taken_as_resolved": "26%"}, "refractive index": {"bar": "missed, with an error in a change of 4.1% among films, against a bar of 3.5% and 19% for predicting no change", "least_change_taken_as_resolved": "7%"}, "dielectric constant κ": {"bar": "missed, with an error in a change of 37% (45% among films), against a bar of 15% and 90% for predicting no change", "least_change_taken_as_resolved": "57%"}, "Tauc gap": {"bar": "missed, with an error in a change of 23%, against a bar of 9% and 39% for predicting no change", "least_change_taken_as_resolved": "26%"}, "mean bond length": {"bar": "missed, with an error in a change of 2.7% among films, against a bar of 2% and 22% for predicting no change", "least_change_taken_as_resolved": "4%"}, "mean coordination number": {"bar": "missed, with an error in a change of 13% (15% among films), against a bar of 10% and 69% for predicting no change", "least_change_taken_as_resolved": "17%"}}}, "atoms_in_the_cell": {"O": 67, "P": 8, "Si": 22, "Y": 2}, "density_g_per_cm3": 2.559, "youngs_modulus_gpa": 63.09, "mean_coordination": 4.125, "mean_bond_length_angstrom": 1.659, "formation_energy_ev_per_atom": -2.84, "static_dielectric_constant": 4.642, "refractive_index": 1.524, "tauc_gap_ev": 7.066, "bulk_modulus_gpa": 38.944, "shear_modulus_gpa": 25.646, "electronic_dielectric_constant": 2.297, "hse06_gap_between_levels_at_gamma_ev": 6.058, "failures": [], "structure_from_the_learned_potential": {"cubic_cell_side_angstrom": 11.102, "positions_angstrom": {"O": [[7.811, 3.856, 8.78], [1.38, 10.891, 0.83], [6.414, 6.141, 8.597], [5.471, 9.267, 1.897], [7.942, 1.241, 9.755], [2.631, 2.631, 7.956], [1.767, 0.321, 7.389], [7.271, 7.897, 0.693], [7.003, 10.415, 0.027], [0.426, 0.345, 9.611], [9.538, 3.166, 10.493], [10.677, 3.431, 3.731], [3.959, 8.11, 4.245], [9.73, 2.059, 8.128], [9.31, 10.674, 7.041], [8.578, 6.151, 1.905], [0.732, 3.982, 9.442], [10.046, 9.064, 8.742], [2.682, 9.92, 5.471], [2.465, 7.083, 9.662], [3.697, 2.462, 0.019], [3.316, 8.691, 0.294], [1.311, 0.833, 3.248], [4.13, 0.065, 0.898], [2.746, 9.701, 2.568], [5.102, 10.226, 4.818], [7.738, 1.698, 6.632], [2.381, 3.245, 2.924], [4.591, 8.551, 6.561], [7.419, 5.522, 10.953], [6.846, 5.358, 3.575], [1.945, 9.339, 9.286], [2.003, 4.944, 7.332], [9.547, 0.994, 3.079], [6.207, 1.374, 4.595], [4.181, 1.151, 6.361], [6.962, 1.666, 0.979], [2.005, 2.183, 5.392], [4.823, 5.887, 5.34], [7.571, 9.748, 8.659], [2.273, 6.779, 5.747], [3.801, 1.174, 3.733], [7.727, 7.726, 3.746], [4.498, 8.674, 9.243], [9.377, 7.036, 10.717], [3.23, 4.547, 9.706], [10.96, 9.905, 2.664], [0.298, 5.871, 2.883], [10.875, 4.777, 0.72], [3.043, 5.865, 3.382], [9.918, 0.171, 0.655], [4.395, 4.629, 1.185], [0.373, 6.819, 7.465], [9.206, 5.663, 4.223], [5.652, 3.953, 10.077], [8.294, 2.889, 4.344], [8.244, 9.91, 2.215], [3.125, 0.44, 9.58], [5.58, 0.96, 10.014], [0.601, 2.218, 0.362], [4.657, 3.97, 3.551], [8.399, 8.272, 6.941], [10.174, 1.548, 5.573], [2.107, 5.062, 1.319], [0.35, 5.24, 5.484], [0.695, 7.101, 0.724], [6.292, 3.792, 5.671]], "P": [[8.831, 9.393, 7.871], [3.984, 9.243, 5.358], [8.033, 6.343, 3.428], [3.177, 8.384, 9.859], [8.206, 6.683, 0.453], [6.9, 0.863, 10.86], [0.79, 5.775, 1.391], [1.208, 6.001, 6.548]], "Si": [[10.689, 5.008, 4.056], [1.358, 10.543, 2.428], [3.538, 6.623, 4.681], [9.721, 2.168, 4.144], [9.628, 10.758, 2.187], [4.108, 0.987, 10.702], [2.167, 3.993, 8.661], [4.243, 3.959, 10.838], [5.638, 4.733, 4.532], [8.7, 2.601, 9.255], [4.79, 0.717, 4.903], [6.799, 4.918, 9.499], [2.375, 1.914, 3.815], [11.056, 3.526, 10.796], [1.801, 10.955, 8.918], [3.942, 9.678, 1.456], [6.991, 9.41, 1.311], [7.115, 2.442, 5.344], [9.263, 1.17, 6.857], [0.25, 0.655, 0.083], [3.394, 4.494, 2.511], [2.643, 1.539, 6.742]], "Y": [[0.198, 7.58, 9.603], [6.25, 8.135, 7.863]]}}, "structure_relaxed_by_dft": {"cubic_cell_side_angstrom": 11.114, "positions_angstrom": {"O": [[7.835, 3.869, 8.807], [1.385, 10.887, 0.828], [6.436, 6.147, 8.597], [5.48, 9.265, 1.881], [7.945, 1.24, 9.756], [2.62, 2.625, 7.962], [1.785, 0.306, 7.389], [7.307, 7.92, 0.681], [7.012, 10.444, 0.032], [0.44, 0.336, 9.617], [9.557, 3.151, 10.514], [10.7, 3.433, 3.766], [3.961, 8.121, 4.256], [9.744, 2.063, 8.139], [9.29, 10.683, 7.092], [8.57, 6.148, 1.905], [0.735, 3.992, 9.454], [10.024, 9.059, 8.776], [2.681, 9.955, 5.427], [2.442, 7.081, 9.699], [3.699, 2.47, 0.014], [3.322, 8.713, 0.279], [1.321, 0.834, 3.231], [4.139, 0.068, 0.903], [2.752, 9.701, 2.564], [5.097, 10.242, 4.799], [7.741, 1.707, 6.65], [2.379, 3.257, 2.924], [4.573, 8.609, 6.566], [7.397, 5.542, 10.969], [6.856, 5.37, 3.584], [1.966, 9.338, 9.279], [1.992, 4.94, 7.331], [9.569, 1.01, 3.071], [6.218, 1.379, 4.605], [4.184, 1.157, 6.357], [6.98, 1.688, 0.963], [2.004, 2.18, 5.388], [4.835, 5.903, 5.345], [7.55, 9.728, 8.683], [2.286, 6.785, 5.771], [3.81, 1.189, 3.724], [7.748, 7.73, 3.744], [4.497, 8.616, 9.249], [9.39, 6.999, 10.736], [3.237, 4.55, 9.702], [10.969, 9.914, 2.668], [0.304, 5.865, 2.89], [10.9, 4.776, 0.726], [3.04, 5.873, 3.395], [9.938, 0.171, 0.651], [4.394, 4.641, 1.178], [0.395, 6.835, 7.488], [9.213, 5.664, 4.218], [5.656, 3.957, 10.078], [8.309, 2.889, 4.362], [8.257, 9.93, 2.213], [3.134, 0.433, 9.596], [5.588, 0.968, 10.031], [0.622, 2.213, 0.354], [4.659, 3.985, 3.549], [8.396, 8.287, 6.949], [10.173, 1.522, 5.583], [2.112, 5.082, 1.326], [0.344, 5.28, 5.498], [0.685, 7.11, 0.744], [6.292, 3.799, 5.674]], "P": [[8.818, 9.393, 7.899], [3.978, 9.271, 5.344], [8.044, 6.345, 3.43], [3.173, 8.373, 9.87], [8.208, 6.682, 0.457], [6.91, 0.873, 10.867], [0.79, 5.781, 1.401], [1.212, 6.015, 6.562]], "Si": [[10.702, 5.016, 4.07], [1.361, 10.542, 2.43], [3.539, 6.632, 4.692], [9.735, 2.167, 4.157], [9.643, 10.778, 2.189], [4.112, 0.992, 10.717], [2.166, 3.994, 8.663], [4.247, 3.968, 10.842], [5.645, 4.743, 4.531], [8.714, 2.601, 9.271], [4.796, 0.727, 4.895], [6.805, 4.923, 9.511], [2.375, 1.919, 3.808], [11.076, 3.525, 10.811], [1.815, 10.956, 8.921], [3.95, 9.687, 1.452], [7.006, 9.426, 1.31], [7.124, 2.451, 5.358], [9.264, 1.163, 6.876], [0.263, 0.65, 0.078], [3.391, 4.509, 2.508], [2.641, 1.539, 6.742]], "Y": [[0.183, 7.579, 9.629], [6.24, 8.124, 7.849]]}}, "run_times": ["melt and quench on the learned potential PET-MAD-S 1.6 (with VASP's single points, to correct its pressure), 6 runs (96 to 100 atoms): 3,367 to 5,491 s each on 4 vCPUs (Intel Xeon).", "r²SCAN+rVV10 relaxation in VASP, 6 runs (96 to 100 atoms): 203 to 877 s each on 16 vCPUs (AMD EPYC, Intel Xeon).", "r²SCAN response to a field in VASP, 4 runs (96 to 100 atoms): 947 to 1,595 s each on 16 vCPUs (AMD EPYC, Intel Xeon).", "r²SCAN response to a field in VASP (again, by damped steps, as the Born charges had missed their sum rule), 4 runs (96 to 100 atoms): 988 to 3,371 s each on 16 vCPUs (AMD EPYC, Intel Xeon).", "r²SCAN+rVV10 force constants in VASP, 4 runs (96 to 100 atoms): 430 to 1,077 s each on 16 vCPUs (AMD EPYC, Intel Xeon).", "r²SCAN+rVV10 elastic constants in VASP, 6 runs (96 to 100 atoms): 886 to 1,231 s each on 16 vCPUs (AMD EPYC, Intel Xeon).", "HSE06 levels in VASP, 4 runs (96 to 100 atoms): 172 to 301 s each on 16 vCPUs (AMD EPYC).", "r²SCAN optical spectrum in VASP, 4 runs (96 to 100 atoms): 576 to 932 s each on 16 vCPUs (AMD EPYC)."]}